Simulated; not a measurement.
{"series": "Zr through openings in monolayer InSe", "what_changes": "the opening", "about": "These values are gathered from the members' own records, and the series may have further members that aren't given here. A pair of members is compared in the methods that have both. The methods disagree on it if two put it in opposite orders, each by more than any stated margin, and it's otherwise too close to tell if one is within that margin. Signs are counted likewise. A percentage is null where the mean size is within the margin. Agreement between methods doesn't show that they're right.", "quantities": [{"quantity": "the barrier for one neutral atom to pass through, from where it lands on the upper face (0 where it falls into the opening; a low one can hide a deep trap, as it leaves out the energy to get away), in eV", "methods_and_checks": ["Plane-wave PAW DFT in our DFT code, on a neutral, free-standing sheet. r²SCAN+rVV10 (in TaS₂ and NbS₂, rev-vdW-DF2) relaxed the minima and paths, which the learned potential PET-MAD-S 1.6 proposed, and the other functionals are single points at its structures. The barriers are unchecked, as we found no measured one for a metal's passage through a known opening. Against related measurements, mostly on supported sheets or bulk crystals, r²SCAN+rVV10 missed two of our marks. Taking a top under the free atom's energy plus 0.3 eV as passable, it gave 4 of 5 reported outcomes (3 of them inferred with DFT's help), but not the only one that was blocked, Au at bilayer silica. For K on graphene it gave a binding 46% (0.46 eV) stronger, and a height just over 7% lower, than those on graphite, against marks of 25% and 7%. It met our marks on 6 bond lengths in graphene's holes (1.2% off on average; 4 are EXAFS fits of N-doped carbon powders) and on adatoms' sites and magnetism (5 of 6 right, but not Co's site). The search can miss a lower path or minimum. A second one, with other random starts and twice the effort, moved 5 of 58 random cases' barriers by over 0.1 eV: one down by 0.4 eV (53%), and four up by 8 to 14%. Another learned potential led DFT to a barrier over 0.1 eV lower in 2 of 27 (by 4 to 5%), and to such a deeper minimum in 1 of 28 (by 7% of its binding). Cells about twice as large moved 10 barriers by 0.05 eV on average (1.5% of their mean, but 45% of the smallest), and their binding energies by up to 7%, though the cases that depend most on the k-mesh weren't among them. In 4 cases VASP, on the same structures, differed by up to 0.02 eV in the barrier (at most 8%) and up to 0.13 eV in the binding energy (29% of that one)."], "members": [{"member": "no defect", "note": "A trap lies on the path, out of which the atom has to climb about 2.3 eV in r²SCAN+rVV10, more than the barrier from above. The highest hop stays outside the sheet, on one face, so the crossing itself is easier than the barrier. A negative barrier means that those single points put the top's structure under the landing's, so that they show no barrier at that structure. The finer k-mesh moved r²SCAN+rVV10's barrier from 0.05 to -0.05 eV, so it probably depends on the cell's size too. On that mesh the guest leaves a band partly filled, which at this coverage costs an energy that a lone atom wouldn't pay.", "r²SCAN+rVV10": -0.05, "HSE06+rVV10": -0.05, "rev-vdW-DF2": -0.15, "RPBE": -0.11}, {"member": "one Se vacancy in the upper face", "note": "On the way from below the atom meets a trap, out of which it has to climb about 1.0 eV in r²SCAN+rVV10, more than the barrier from that side. In r²SCAN+rVV10 the opening holds the atom 3.5 eV more tightly than the perfect sheet does, so getting away costs more than passing.", "r²SCAN+rVV10": 0.81, "HSE06+rVV10": 0.77, "rev-vdW-DF2": 0.66, "RPBE": 0.76}], "agreement": {"margin": 0.1, "all methods": {"on_each_member's_sign": {"agree": 1, "disagree": 0, "too_close_to_tell": 1}, "on_each_pair's_order": {"agree": 1, "disagree": 0}}, "HSE06+rVV10 against r²SCAN+rVV10": {"on_each_member's_sign": {"agree": 1, "disagree": 0, "too_close_to_tell": 1}, "on_each_pair's_order": {"agree": 1, "disagree": 0}, "mean_difference": -0.02, "mean_absolute_difference_as_percent_of_the_mean_size": 4.7, "mean_absolute_difference_in_changes_between_members_as_percent_of_their_mean_size": 4.7}, "rev-vdW-DF2 against r²SCAN+rVV10": {"on_each_member's_sign": {"agree": 1, "disagree": 0, "too_close_to_tell": 1}, "on_each_pair's_order": {"agree": 1, "disagree": 0}, "mean_difference": -0.125, "mean_absolute_difference_as_percent_of_the_mean_size": 29.1, "mean_absolute_difference_in_changes_between_members_as_percent_of_their_mean_size": 5.8}, "RPBE against r²SCAN+rVV10": {"on_each_member's_sign": {"agree": 1, "disagree": 0, "too_close_to_tell": 1}, "on_each_pair's_order": {"agree": 1, "disagree": 0}, "mean_difference": -0.055, "mean_absolute_difference_as_percent_of_the_mean_size": 12.8, "mean_absolute_difference_in_changes_between_members_as_percent_of_their_mean_size": 1.2}}}, {"quantity": "the atom's binding energy in the deepest minimum that was found at the opening with the sheet's atoms in their places, from the free atom (positive where it binds), in eV", "methods_and_checks": ["Plane-wave PAW DFT in our DFT code, on a neutral, free-standing sheet. r²SCAN+rVV10 (in TaS₂ and NbS₂, rev-vdW-DF2) relaxed the minima and paths, which the learned potential PET-MAD-S 1.6 proposed, and the other functionals are single points at its structures. The barriers are unchecked, as we found no measured one for a metal's passage through a known opening. Against related measurements, mostly on supported sheets or bulk crystals, r²SCAN+rVV10 missed two of our marks. Taking a top under the free atom's energy plus 0.3 eV as passable, it gave 4 of 5 reported outcomes (3 of them inferred with DFT's help), but not the only one that was blocked, Au at bilayer silica. For K on graphene it gave a binding 46% (0.46 eV) stronger, and a height just over 7% lower, than those on graphite, against marks of 25% and 7%. It met our marks on 6 bond lengths in graphene's holes (1.2% off on average; 4 are EXAFS fits of N-doped carbon powders) and on adatoms' sites and magnetism (5 of 6 right, but not Co's site). The search can miss a lower path or minimum. A second one, with other random starts and twice the effort, moved 5 of 58 random cases' barriers by over 0.1 eV: one down by 0.4 eV (53%), and four up by 8 to 14%. Another learned potential led DFT to a barrier over 0.1 eV lower in 2 of 27 (by 4 to 5%), and to such a deeper minimum in 1 of 28 (by 7% of its binding). Cells about twice as large moved 10 barriers by 0.05 eV on average (1.5% of their mean, but 45% of the smallest), and their binding energies by up to 7%, though the cases that depend most on the k-mesh weren't among them. In 4 cases VASP, on the same structures, differed by up to 0.02 eV in the barrier (at most 8%) and up to 0.13 eV in the binding energy (29% of that one)."], "members": [{"member": "no defect", "note": "In r²SCAN+rVV10 a minimum with an atom of the sheet out of its place lies 0.74 eV deeper. The finer k-mesh moved r²SCAN+rVV10's barrier from 0.05 to -0.05 eV, so it probably depends on the cell's size too. On that mesh the guest leaves a band partly filled, which at this coverage costs an energy that a lone atom wouldn't pay.", "r²SCAN+rVV10": 3.58, "HSE06+rVV10": 3.93, "rev-vdW-DF2": 4.38, "RPBE": 3.37}, {"member": "one Se vacancy in the upper face", "r²SCAN+rVV10": 5.31, "HSE06+rVV10": 5.63, "rev-vdW-DF2": 5.67, "RPBE": 4.93}], "agreement": {"margin": 0.1, "all methods": {"on_each_member's_sign": {"agree": 2, "disagree": 0}, "on_each_pair's_order": {"agree": 1, "disagree": 0}}, "HSE06+rVV10 against r²SCAN+rVV10": {"on_each_member's_sign": {"agree": 2, "disagree": 0}, "on_each_pair's_order": {"agree": 1, "disagree": 0}, "mean_difference": 0.335, "mean_absolute_difference_as_percent_of_the_mean_size": 7.5, "mean_absolute_difference_in_changes_between_members_as_percent_of_their_mean_size": 1.7}, "rev-vdW-DF2 against r²SCAN+rVV10": {"on_each_member's_sign": {"agree": 2, "disagree": 0}, "on_each_pair's_order": {"agree": 1, "disagree": 0}, "mean_difference": 0.58, "mean_absolute_difference_as_percent_of_the_mean_size": 13.0, "mean_absolute_difference_in_changes_between_members_as_percent_of_their_mean_size": 25.4}, "RPBE against r²SCAN+rVV10": {"on_each_member's_sign": {"agree": 2, "disagree": 0}, "on_each_pair's_order": {"agree": 1, "disagree": 0}, "mean_difference": -0.295, "mean_absolute_difference_as_percent_of_the_mean_size": 6.6, "mean_absolute_difference_in_changes_between_members_as_percent_of_their_mean_size": 9.8}}}]}